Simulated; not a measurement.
{"formula": "Ca3In2As4", "space_group": "Pnnm", "property": "point defect", "of": {"defect": "In vacancy"}, "method": {"name": "HSE06 supercell at one k-point, with the atoms held where r²SCAN+rVV10 left them after a search in PBEsol, and corrected for its size", "program": "VASP 6.6.1, with our DFT code for the band gap and the permittivities, our DFT code for the step to the valence-band top, and pydefect 0.10.1 for the correction", "known_error": "This sort of defect wasn't checked systematically, but donors' levels deeper than 0.1 eV were 0.3 eV from measured ones on average, and anion vacancies' 0.5 eV; it binds localised holes less deeply than our study in r²SCAN, by up to 2 eV in the widest gaps. Any check of this hybrid's levels against measurement, here or in the notes, used r²SCAN's step from the supercell's highest filled level to the valence-band top. None was repeated with the hybrid's own step, which is used here. That step is calculated in our DFT code, and is taken to be the same in VASP."}, "notes": ["Charges from +1 to −3 were calculated, in a supercell of 72 atoms whose images lie 10.9 Å apart. There, at one mean-value k-point, away from Γ, VASP relaxed 28 defect structures with PBEsol, and then, with r²SCAN+rVV10, the best at each charge that the defect held. A relaxation stops, often at its first step in the second functional, once it is predicted to gain under 4 meV more in the first or 8 meV in the second, and that gain is counted. One that runs out of steps may have up to 50 meV left. The size correction (after Kumagai and Oba) uses a static permittivity of 16 to 24 by axis.", "At a charge of −1 or above, the vacancy's holes can bond the anions around it in many ways. So further starting structures brought those anions together, or moved one towards the empty site. The most promising new structures, if any, were also relaxed in r²SCAN+rVV10, and count where it finds them clearly lower. A still lower one isn't ruled out."], "caution": "Some of these results are doubtful; see the notes after them.", "structure": {"cell": {"a": 6.606, "b": 16.095, "c": 4.314}, "sites": [["Ca", "2a", 0, 0, 0], ["Ca", "4g", 0.2779, 0.1954, 0], ["In", "4g", 0.14, 0.4117, 0], ["As", "4g", 0.2289, 0.827, 0], ["As", "4g", 0.2576, 0.5708, 0]], "relaxed_in": "r²SCAN+rVV10", "starting_structure": "a calculated one from the Materials Project"}, "values": {"host_band_gap_eV": 0.88, "stable_charges": null, "transition_levels": [{"charges": "+1/-1", "above_valence_band_eV": null, "below_conduction_band_eV": null}, {"charges": "-1/-3", "above_valence_band_eV": 0.52, "below_conduction_band_eV": 0.36}]}, "ground_state": {"method": "r²SCAN+rVV10", "program": "our DFT code", "energy_above_hull_meV_per_atom": 0, "magnetic_order": "none"}, "notes_on_the_results": {"notes": ["VASP then ran HSE06 on six of the defect's structures and on the perfect cell, with the atoms held. Those are the states that were stable in r²SCAN or might become so, and the hybrid hasn't tested any other charge. The valence-band top is the perfect cell's highest level, moved by HSE06's own step from its k-point to the true top, and the gap of 0.9 eV is HSE06's by our DFT code. The step from the perfect cell's highest filled level to the valence-band top is 0.35 eV, by two HSE06 runs in our DFT code on r²SCAN+rVV10's structures: the perfect supercell at its one k-point, and the crystal's own cell on a k-mesh. Having only one k-point shifts that level, usually downwards through the exact exchange, and counting the step from it cancels that error.", "A hybrid can put a charge's structures and spins in another order than r²SCAN+rVV10 does, and tends to favour bonds between anions. So any other one that r²SCAN+rVV10 had relaxed was to be repeated too, if by r²SCAN+rVV10's differences of energy it would come within 0.2 eV of being stable in HSE06, or within 0.8 eV where it has more such bonds than r²SCAN+rVV10's choice. That added one run, at a charge of −1, but that changes none of the stable states.", "As the Fermi level rises through the gap, the defect's charge seems to go from +1 to −1, then −3. (+1/−1) isn't settled: at a charge of 0, its hole might trap itself in so polar a crystal, and no distortion that would trap it was calculated. Whatever that state's energy, the charges +1 and −1 cross 0.28 eV above the valence-band top and 0.59 eV below the conduction-band bottom, so the acceptor level is at least that deep. The charge of +1 may not be stable at all, since the state at a charge of 0 may lie lower. (−1/−3) lies 0.52 eV above the valence-band top and 0.36 eV below the conduction-band bottom. It takes more than one electron at once, but there the charge −2 lies 0.03 eV higher, so near that a negative U isn't shown.", "Counting from the valence-band top, the study from r²SCAN+rVV10's energies, in the same gap, has (+1/−1) unsettled at 0.23 eV; (−1/−2) unsettled at 0.29 eV; (−2/−3) at 0.60 eV. That study's energy at a charge of −2 isn't plain r²SCAN's, whose self-interaction tends to spread a carrier. The trapped hole's energy is taken from its orbital, as calculated in the same structure without that carrier.", "At a charge of −3, its 4 nearest As (at first 2.64 to 2.69 Å away) move about 0.15 Å outwards. At a charge of −1, its 4 nearest As (at first 2.64 to 2.69 Å away) move by up to 0.1 Å outwards and 0.6 Å inwards, and two As have formed a bond of 2.61 Å. At a charge of +1, one As atom nearby moves 2.6 Å, into the empty site, and then has 3 As at 2.46 to 2.59 Å.", "With self-interaction taken out, the study in r²SCAN traps a hole 0.60 eV from the valence-band top, at a charge of −2. Methods can differ by half an eV or more on such a carrier, even on one structure.", "These further numbers aren't settled. By HSE06's own states, at +1, 0, −1, −2 and −3, (0/−1) lies 0.06 eV inside the valence band.", "At a charge of +1 it has in effect become As on In's site beside a vacancy of As. No barrier to that change was calculated, so a plain vacancy may persist, with other levels. Only the nearest neighbours are listed, so longer bonds may be left out.", "The remaining notes are on the crystal's structure and ground state.", "Learned potentials relaxed some other structures of this formula and put them higher, and DFT didn't calculate them, so one may still be lower.", "At its size, the gap in r²SCAN+rVV10 is typically 20 to 40% too narrow, by our tests, and can be under half the real one."]}, "run_times": {"this_property": ["Our DFT code, r²SCAN single point, 2 runs (18 atoms): 15 s (24 k-points) and 22 s (84 k-points) on 4 vCPUs (AMD EPYC).", "Our DFT code, r²SCAN single point with band energies (18 atoms, 48 k-points, bands at 90 k-points): 24 s on 16 vCPUs (AMD EPYC).", "Our DFT code, r²SCAN single point with band energies (18 atoms, 48 k-points, bands at 4 k-points): 20 s on 4 vCPUs (AMD EPYC).", "Our DFT code, HSE06 single point with band energies (18 atoms, 32 k-points, bands at 1 k-point): 1.9 min on 32 vCPUs (Intel Xeon).", "Our DFT code, r²SCAN single point with band energies (18 atoms, 64 k-points, bands at 4 k-points): 21 s on 4 vCPUs (AMD EPYC).", "Our DFT code, r²SCAN DFPT Γ-point phonons, permittivity and Born charges with their ground state (18 atoms, 84 k-points, further k-points of its own for the field's response): 8.8 min on 16 vCPUs (Intel Xeon).", "pydefect, finite-size charge corrections, 41 runs: 1 to 4 s each on 4 vCPUs, summing to 63 s.", "Our DFT code, HSE06 single point of the perfect supercell for the step to the valence-band top (72 atoms, 1 k-point): 40 s on 16 vCPUs (Intel Xeon).", "Our DFT code, HSE06 single point with band edges for the step to the valence-band top (18 atoms, 48 k-points): 41 s on 16 vCPUs (Intel Xeon).", "Its runs, timed or not, include those on the perfect crystal, and the semilocal search for the defect's structures."]}}